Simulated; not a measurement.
{"formula": "Mg(VO)2(PO4)2", "space_group": "C2", "property": "refractive index and optical absorption", "method": {"name": "r²SCAN+U by independent particles, moved to HSE06's gap, without excitons, local fields, phonons or spin–orbit coupling", "program": "dft", "known_error": "We have no test on magnets, and in our tests on 54 other crystals with direct gaps over 1.2 eV, it missed the refractive index measured below the gap by 3% on average."}, "notes": ["In a magnet one shift for all transitions is crude, and those within an ion's own shell, which colour many such crystals, are missing.", "The onsets share the error of HSE06's gap. In our tests on seven magnetic oxides of Ti or V, HSE06's gap was 0.9 to 2.2 eV wider than the measured one.", "Coordinates of k are in the reciprocal axes of the conventional cell.", "The remaining notes are on the crystal's structure and ground state.", "r²SCAN+U can choose the wrong magnetic order, or give one to a crystal that really has none.", "A U can give moments to a compound with one d electron that really has none, as it does the metal SrVO₃, and VO₂, whose ions really pair."], "caution": "The crystal's structure or ground state is in some doubt; see the notes after the results.", "values": {"refractive_index_at_long_wavelengths": 1.74, "electronic_permittivity": 3.03, "refractive_index_at_589_nm": 1.76, "refractive_index_at_589_nm_by_polarisation": {"at 15° from c": 1.72, "along b": 1.73, "at 19° from a": 1.84}, "birefringence_at_long_wavelengths": 0.119, "birefringence_at_589_nm": 0.125, "abbe_number": 43, "onset_of_direct_absorption_at_1_per_μm_eV": 3.94, "onset_above_band_gap_eV": 0.31, "onset_of_direct_absorption_at_10_per_μm_eV": 6.67, "direct_absorption_at_589_nm_per_μm": 0, "efficiency_of_an_ideal_solar_cell_0.5_μm_thick_by_direct_absorption_percent": 0.1}, "structure": {"cell": {"a": 9.454, "b": 6.238, "c": 6.298, "beta": 94.77}, "sites": [["Mg", "2a", 0, 0, 0], ["V", "4c", 0.2053, 0.7118, 0.7548], ["P", "4c", 0.2445, 0.224, 0.7465], ["O", "4c", 0.1266, 0.1958, 0.1913], ["O", "4c", 0.1438, 0.7368, 0.0571], ["O", "4c", 0.1455, 0.4172, 0.7476], ["O", "4c", 0.15, 0.0219, 0.7655], ["O", "4c", 0.1704, 0.7151, 0.4477]], "relaxed_in": "r²SCAN+U (U = 1 eV on V)", "starting_structure": "a calculated one from the Materials Project"}, "ground_state": {"method": "r²SCAN+U", "program": "dft", "energy_above_hull_meV_per_atom": 60, "magnetic_order": "ferromagnetic", "kind_of_order_is_decided_in_this_method": false}, "notes_on_the_results": {"notes": ["Every transition is moved up by 1.69 eV, which makes the least direct gap 3.76 eV, as in HSE06. The band gap in HSE06 is 3.63 eV, and without phonons nothing is absorbed between the two.", "The transition across r²SCAN+U's least direct gap, at a point near k = (0.7, 0, 0.34), is forbidden or nearly so: its Kane energy 2|p|²/m is under 0.01 eV. No transition at that point up to 3.0 eV higher has a mean Kane energy of 1 eV.", "Some polarisation reaches 1 per μm at 3.92 eV, and at 4.01 eV all of them do, a spread of 0.09 eV. The first polarisation lies at 3° from c and the last along a, 82° apart.", "Up to 11 eV, the mean ε₂, smoothed by 0.1 eV, has peaks of 0.20 at 4.1 eV, 3.8 at 7.7 eV and 2.5 at 10.4 eV.", "The remaining notes are on the crystal's structure and ground state.", "The crystal lies 60 meV per atom above another structure of this formula, one built by analogy with a form of NiV₂P₂O₁₀, in space group P2_1/c.", "The magnetic order is undecided, since the lowest states are too close to rank with confidence.", "The gap depends on the order: in r²SCAN+U and on the same k-points, another state, with opposed spins and no net moment, has a gap that is 0.07 eV wider."]}, "run_times": {"this_property": ["HSE06 single point with band energies (15 atoms, 48 k-points, bands at 6 k-points, spin-polarised): 42 s on 16 vCPUs (AMD EPYC).", "r²SCAN+U single point with independent-particle optics (15 atoms, 216 k-points, 106 bands, k·p interpolation between the k-points, spin-polarised): 70 s on 16 vCPUs (Intel Xeon).", "r²SCAN+U single point with independent-particle optics (15 atoms, 216 k-points, 1 k-point for the optics, 32 empty bands, spin-polarised): 36 s on 16 vCPUs (AMD EPYC).", "Together these used 39 vCPU-minutes."]}}